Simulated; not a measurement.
{"formula": "Y2O3", "space_group": "Ia-3", "property": "a dopant's or impurity's charge states, levels and formation energy", "of": {"defect": "Pb on Y's site", "site": ["Y", "8a", 0, 0, 0]}, "series": ["Guests on Y's site in Y2O3 (Ia-3)", "Pb on Y's site in different crystals"], "results": {"r²SCAN": {"method": {"name": "r²SCAN supercell at one k-point, searched from several starting structures in PBEsol, corrected for its size, and set against HSE06's band edges, with the energies of the states that are stable or nearly so from a larger supercell of 160 atoms", "program": "VASP 6.6.1 for the supercells and the alignment of the band edges, and our DFT code for the host's permittivities, gap in HSE06 and competing phases, with our own scripts for the search, the relaxations and the size correction", "known_error": "As it's run here, 16 levels of single donors were 0.12 eV from measured ones on average, or 39% of their mean depth. It gave no value for 4 more, which may be the harder ones. The tests of the method as it's run here weren't blind: the calculation, and our rules for which values count, were refined after results on those cases had been seen, though nothing was fitted to them. With earlier builds and no larger supercell, a blind test missed our pass mark on 20 donors, whose depths were 0.15 eV from measured ones on average (75% of the mean depth). Formation energies were checked only for 8 interstitial 3d metals in Si, and were 0.43 eV (16%) from measured ones on average, and mostly too low.", "formation_energies": "They are VASP's, all shifted by under 0.01 eV, which is our DFT code's difference from it on single points at a charge of −1, each with its own elements. That is because VASP's PAW files here are lighter."}, "values": {"host_band_gap_in_HSE06_eV": 5.65, "stable_charges": [1, -1, -2, -3], "transition_levels": [{"charges": "+1/-1", "above_valence_band_eV": 2.59, "below_conduction_band_eV": 3.07}, {"charges": "-1/-2", "above_valence_band_eV": 5.36, "below_conduction_band_eV": 0.29}, {"charges": "-2/-3", "above_valence_band_eV": 5.58, "below_conduction_band_eV": 0.07}], "formation_energy_with_fermi_level_at_valence_band_top_eV": {"+1": -1.63, "0": 1.11, "-1": 3.54, "-2": 8.9, "-3": 14.48}, "formation_energy_with_fermi_level_in_mid_gap_eV": 0.71, "growth_for_these_energies": {"favours_the_defect": "most", "chemical_potentials_from_elements_at_0_K_eV": {"Pb": -1.39, "Y": -8.04}, "in_equilibrium_with": ["O₂ gas at 1000 K and 1 bar", "solid PbO from the Materials Project"]}, "unpaired_electrons": {"+1": 0, "-1": 0, "-2": 1, "-3": 0}, "capture_of_a_carrier": {"charge_before": 1, "captures": "electron", "zero_phonon_line_eV": 2.91, "relaxation_energy_eV": 1.26, "mean_phonon_energy_meV": 60, "huang_rhys_factor": 21.0, "classical_barrier_to_nonradiative_capture_eV": 0.54, "emission_peak_if_radiative_eV": 1.65, "emission_width_at_300_K_eV": 0.71}}, "bader_charges": {"method": "Bader's partition of r²SCAN's density in our DFT code, on VASP's structures and spins, in units of e. They are usually much smaller than formal charges.", "by_the_cell's_charge": {"+1": {"guest": 2.1, "atom_that_it_replaces": 2.22, "nearest_neighbours": [{"element": "O", "count": 6, "mean_charge": -1.36, "in_the_perfect_crystal": -1.47}]}, "−1": {"guest": 1.31, "atom_that_it_replaces": 2.22, "nearest_neighbours": [{"element": "O", "count": 6, "mean_charge": -1.43, "in_the_perfect_crystal": -1.47}]}, "−2": {"guest": 0.8, "atom_that_it_replaces": 2.22, "nearest_neighbours": [{"element": "O", "count": 6, "mean_charge": -1.44, "in_the_perfect_crystal": -1.47}]}, "−3": {"guest": 0.25, "atom_that_it_replaces": 2.22, "nearest_neighbours": [{"element": "O", "count": 6, "mean_charge": -1.44, "in_the_perfect_crystal": -1.47}]}}}, "second_code": {"method": "Our DFT code repeated the stable states in r²SCAN as single points on VASP's structures and spins, with its own PAW files and its own energies of the elements. It then searched each for a lower electronic state, with the spin free and the atoms held. The structures, the band edges, any change in a larger supercell and any hydrogen-like estimate are taken from the first calculation, so those aren't checked.", "levels_above_valence_band": {"(+1/−1)": {"VASP_eV": 2.59, "dft_eV": 2.62, "difference_as_percent_of_the_gap": 0.6}, "(−1/−2)": {"VASP_eV": 5.36, "dft_eV": 5.36, "difference_as_percent_of_the_gap": 0.0}, "(−2/−3)": {"VASP_eV": 5.58, "dft_eV": 5.56, "difference_as_percent_of_the_gap": -0.3}}, "formation_energy_from_the_elements_in_mid_gap": {"VASP_eV": 7.36, "dft_eV": 7.36, "difference_as_percent": 0.0}, "search_by_charge": {"+1": "It found no state more than 0.05 eV lower.", "−1": "It found no state more than 0.05 eV lower.", "−2": "It found no state more than 0.05 eV lower.", "−3": "It found no state more than 0.05 eV lower."}}, "g0w0": {"method": "Our DFT code ran G₀W₀ from r²SCAN, without spin–orbit coupling, on the host's own cell, with a k-mesh of 2×2×2, and on the defect's closed shells, with the supercell's 80 sites and one k-point. A closed shell's quasiparticle gives the level with the atoms held, and our own code corrects that for the cell's size, taking its charge as a point. VASP's energy of the relaxation that follows is added where an electron leaves, and subtracted where one arrives. A level that takes several electrons at once is the mean of its steps. These levels weren't converged in the cell's size or checked against measurements, and a d or f level can depend strongly on the functional from which G₀W₀ starts.", "host's_gap_eV": 6.19, "levels": {"(+1/−1)": {"r²SCAN's_level_as_percent_of_HSE06's_gap": 46, "G₀W₀'s_level_above_its_valence_band_eV": 2.73, "as_percent_of_its_gap": 44, "steps": [{"from_charge": 1, "to_charge": 0, "G₀W₀'s_level_with_the_atoms_held_eV": 4.23, "r²SCAN's_relaxation_energy_eV": 1.26, "change_in_a_larger_supercell_eV": -0.01}, {"from_charge": -1, "to_charge": 0, "G₀W₀'s_level_with_the_atoms_held_eV": 1.61, "r²SCAN's_relaxation_energy_eV": 0.88}]}, "(−1/−2)": {"r²SCAN's_level_as_percent_of_HSE06's_gap": 95, "G₀W₀'s_level_above_its_valence_band_eV": 5.8, "as_percent_of_its_gap": 94, "steps": [{"from_charge": -1, "to_charge": -2, "G₀W₀'s_level_with_the_atoms_held_eV": 6.68, "r²SCAN's_relaxation_energy_eV": 0.79, "change_in_a_larger_supercell_eV": -0.08}]}, "(−2/−3)": {"r²SCAN's_level_as_percent_of_HSE06's_gap": 99, "G₀W₀'s_level_above_its_valence_band_eV": 5.9, "as_percent_of_its_gap": 95, "steps": [{"from_charge": -3, "to_charge": -2, "G₀W₀'s_level_with_the_atoms_held_eV": 5.03, "r²SCAN's_relaxation_energy_eV": 0.95, "change_in_a_larger_supercell_eV": -0.07}]}}}}, "HSE06": {"method": {"name": "HSE06 supercell at one k-point, with the atoms relaxed from where r²SCAN left them after a search in PBEsol, and corrected for its size, with r²SCAN's changes of energy in a larger supercell of 160 atoms", "program": "Our DFT code, after the semilocal runs in VASP 6.6.1, with our own scripts for the search, the relaxations and the size correction", "known_error": "As it's run here, 19 levels of single donors were 0.10 eV from measured ones on average, or 32% of their mean depth. It gave no value for 1 more, which may be the harder ones. The tests of the method as it's run here weren't blind: the calculation, and our rules for which values count, were refined after results on those cases had been seen, though nothing was fitted to them. With an earlier build of VASP, no larger supercell and the atoms held, a blind test missed our pass mark on 20 donors, whose depths were 0.13 eV from measured ones on average (59% of the mean depth)."}, "values": {"host_band_gap_eV": 5.65, "stable_charges": [1, -1, -2, -3], "transition_levels": [{"charges": "+1/-1", "above_valence_band_eV": 2.6, "below_conduction_band_eV": 3.05}, {"charges": "-1/-2", "above_valence_band_eV": 5.39, "below_conduction_band_eV": 0.27}, {"charges": "-2/-3", "above_valence_band_eV": 5.54, "below_conduction_band_eV": 0.11}]}}, "DD-RSH-CAM": {"method": {"name": "DD-RSH-CAM supercell at one k-point, with the atoms relaxed from where r²SCAN left them after a search in PBEsol, and corrected for its size, with r²SCAN's changes of energy in a larger supercell of 160 atoms", "program": "Our DFT code, after the semilocal runs in VASP 6.6.1, with our own scripts for the search, the relaxations and the size correction", "known_error": "As it's run here, 20 levels of single donors were 0.15 eV from measured ones on average, or 50% of their mean depth, and mostly too deep. The tests of the method as it's run here weren't blind: the calculation, and our rules for which values count, were refined after results on those cases had been seen, though nothing was fitted to them. With an earlier build of VASP, no larger supercell and the atoms held, a blind test missed our pass mark on 17 donors, whose depths were 0.19 eV from measured ones on average (79% of the mean depth)."}, "values": {"host_band_gap_eV": 7.08, "stable_charges": [1, -1, -2, -3], "transition_levels": [{"charges": "+1/-1", "above_valence_band_eV": 3.7, "below_conduction_band_eV": 3.38}, {"charges": "-1/-2", "above_valence_band_eV": 6.39, "below_conduction_band_eV": 0.69}, {"charges": "-2/-3", "above_valence_band_eV": 6.55, "below_conduction_band_eV": 0.53}]}}}, "agreement": "The functionals r²SCAN, HSE06 and DD-RSH-CAM agree that this defect can turn positive (a donor level) or negative (an acceptor level), and that it is stable at a charge of +1, −1, −2 and −3. A level counts here however deep it is, and needn't dope the crystal. Of the levels that can be compared, (+1/−1) differs most: r²SCAN, HSE06 and DD-RSH-CAM put it 46%, 46% and 52% of the way up their gaps, and differ by 6% of the gap. These results aren't independent: the hybrids start from r²SCAN's structures and spins, or from each other's, and try no other charge, and r²SCAN takes HSE06's band edges.", "formation_energy_from_the_elements_in_mid_gap": {"about": "The guest comes from its element at 0 K, and any atom that it replaces returns to its own, so no compound limits their chemical potentials. The Fermi level is in the middle of HSE06's gap, and each method has its own lowest charge there. The elements have r²SCAN's structures and magnetic orders in each method, but for weak moments and moves worth under 0.05 eV, and any change that r²SCAN found in a larger supercell is added in each. Unless it's noted otherwise, the r²SCAN and rev-vdW-DF2 values are VASP's, shifted by our DFT code's difference from it on single points in r²SCAN. The HSE06 value comes from the same code and supercells as its levels, with no dispersion forces. The rev-vdW-DF2 value comes from single points in VASP on r²SCAN's structures and spins, at each charge within 0.5 eV of the lowest in r²SCAN. HSE06's and rev-vdW-DF2's formation energies haven't been checked against measurements. HSE06's value rests on elemental Y, and a hybrid is poorly suited to a metal with partly filled d bands.", "r²SCAN": {"program": "VASP, shifted towards our DFT code", "charge": -1, "energy_eV": 7.36}, "HSE06": {"program": "our DFT code", "charge": -1, "energy_eV": 7.53, "by_charge_with_fermi_level_at_valence_band_top_eV": {"+1": 5.15, "−1": 10.35, "−2": 15.74, "−3": 21.28}}, "rev-vdW-DF2": {"program": "VASP, shifted towards our DFT code", "charge": -1, "energy_eV": 6.89}, "agreement": {"on_the_sign": "they agree", "spread_eV": 0.64, "spread_as_percent_of_the_mean_size": 9}}, "explaining_quantities": {"about": "These are for the first supercell, and the charges that came out stable, except those whose energy is only an estimate. Each functional relaxes from the last one's structure, and stops once it's predicted to gain under 8 meV more (16 in r²SCAN, after its first step), so distances may be a few hundredths of an Å off its own minimum, or still the last one's. One k-point can split bonds that should be equal, by as much as 6% for a soft centre in a narrow gap, and so a splitting of that size doesn't show a real distortion. A guest's move off its site may be false too. Orbitals are Kohn–Sham ones at the supercell's one k-point, which misses the band edges, and count from that functional's own valence-band top with no correction for the cell's charge, so they aren't transition levels. The nearest atoms needn't all be bonded.", "host_band_edges_on_r²SCAN's_structure_with_the_mean_potentials_aligned": {"r²SCAN": {"valence_band_top_eV": 0.0, "conduction_band_bottom_eV": 4.67}, "HSE06": {"valence_band_top_eV": -0.74, "conduction_band_bottom_eV": 4.92}}, "host_static_permittivity_in_r²SCAN_principal_values": [12.8, 12.8, 12.8], "r²SCAN": {"moments_and_shares": "within VASP's atomic spheres", "nearest_atoms_of_the_replaced_atom_Å": {"O": [2.28, 2.28, 2.28, 2.28, 2.28, 2.28]}, "by_charge": {"+1": {"nearest_atoms_Å": {"O": [2.21, 2.21, 2.21, 2.21, 2.22, 2.22]}, "guest_off_its_site_Å": 0.0, "largest_move_of_a_host_atom_Å": 0.08, "the_cell's_moment_μB": 0, "highest_filled_orbital": {"eV": -0.1, "percent_on_the_guest": 0}, "lowest_empty_orbital": {"eV": 2.8, "percent_on_the_guest": 35}}, "-1": {"no_atom_moved_in_this_functional": true, "nearest_atoms_Å": {"O": [2.49, 2.5, 2.5, 2.5, 2.5, 2.5]}, "guest_off_its_site_Å": 0.0, "largest_move_of_a_host_atom_Å": 0.23, "the_cell's_moment_μB": 0, "highest_filled_orbital": {"eV": 1.24, "percent_on_the_guest": 26}, "lowest_empty_orbital": {"eV": 4.86, "percent_on_the_guest": 26}}, "-2": {"nearest_atoms_Å": {"O": [2.51, 2.51, 2.51, 2.7, 2.7, 2.71]}, "guest_off_its_site_Å": 0.33, "largest_move_of_a_host_atom_Å": 0.37, "the_cell's_moment_μB": 1, "moment_on_the_guest_μB": 0.17, "highest_filled_orbital": {"eV": 3.75, "percent_on_the_guest": 32}, "lowest_empty_orbital": {"eV": 4.77, "percent_on_the_guest": 26}}, "-3": {"nearest_atoms_Å": {"O": [2.48, 2.48, 2.48, 2.98, 2.98, 2.98]}, "guest_off_its_site_Å": 0.61, "largest_move_of_a_host_atom_Å": 0.42, "the_cell's_moment_μB": 0, "highest_filled_orbital": {"eV": 3.86, "percent_on_the_guest": 35}, "lowest_empty_orbital": {"eV": 5.16, "percent_on_the_guest": 1}}}}, "HSE06": {"moments_and_shares": "Hirshfeld's and Voronoi's, in our DFT code", "nearest_atoms_of_the_replaced_atom_Å": {"O": [2.28, 2.28, 2.28, 2.28, 2.28, 2.28]}, "by_charge": {"+1": {"nearest_atoms_Å": {"O": [2.2, 2.2, 2.2, 2.2, 2.2, 2.2]}, "guest_off_its_site_Å": 0.0, "largest_move_of_a_host_atom_Å": 0.1, "the_cell's_moment_μB": 0, "highest_filled_orbital": {"eV": -0.09, "percent_on_the_guest": 0}, "lowest_empty_orbital": {"eV": 4.05, "percent_on_the_guest": 27}}, "-1": {"no_atom_moved_in_this_functional": true, "nearest_atoms_Å": {"O": [2.49, 2.5, 2.5, 2.5, 2.5, 2.5]}, "guest_off_its_site_Å": 0.0, "largest_move_of_a_host_atom_Å": 0.23, "the_cell's_moment_μB": 0, "highest_filled_orbital": {"eV": 1.55, "percent_on_the_guest": 24}, "lowest_empty_orbital": {"eV": 5.87, "percent_on_the_guest": 23}}, "-2": {"nearest_atoms_Å": {"O": [2.5, 2.5, 2.5, 2.72, 2.72, 2.72]}, "guest_off_its_site_Å": 0.34, "largest_move_of_a_host_atom_Å": 0.36, "the_cell's_moment_μB": 1, "moment_on_the_guest_μB": 0.36, "highest_filled_orbital": {"eV": 4.32, "percent_on_the_guest": 34}, "lowest_empty_orbital": {"eV": 5.78, "percent_on_the_guest": 26}}, "-3": {"nearest_atoms_Å": {"O": [2.47, 2.47, 2.47, 3.03, 3.03, 3.03]}, "guest_off_its_site_Å": 0.64, "largest_move_of_a_host_atom_Å": 0.44, "the_cell's_moment_μB": 0, "highest_filled_orbital": {"eV": 4.36, "percent_on_the_guest": 38}, "lowest_empty_orbital": {"eV": 6.18, "percent_on_the_guest": 1}}}}, "DD-RSH-CAM": {"moments_and_shares": "Hirshfeld's and Voronoi's, in our DFT code", "nearest_atoms_of_the_replaced_atom_Å": {"O": [2.28, 2.28, 2.28, 2.28, 2.28, 2.28]}, "by_charge": {"+1": {"nearest_atoms_Å": {"O": [2.18, 2.18, 2.18, 2.18, 2.18, 2.18]}, "guest_off_its_site_Å": 0.0, "largest_move_of_a_host_atom_Å": 0.12, "the_cell's_moment_μB": 0, "highest_filled_orbital": {"eV": -0.09, "percent_on_the_guest": 1}, "lowest_empty_orbital": {"eV": 5.85, "percent_on_the_guest": 26}}, "-1": {"nearest_atoms_Å": {"O": [2.5, 2.5, 2.51, 2.5, 2.51, 2.51]}, "guest_off_its_site_Å": 0.0, "largest_move_of_a_host_atom_Å": 0.24, "the_cell's_moment_μB": 0, "highest_filled_orbital": {"eV": 1.85, "percent_on_the_guest": 27}, "lowest_empty_orbital": {"eV": 7.25, "percent_on_the_guest": 25}}, "-2": {"nearest_atoms_Å": {"O": [2.5, 2.5, 2.5, 2.73, 2.73, 2.74]}, "guest_off_its_site_Å": 0.33, "largest_move_of_a_host_atom_Å": 0.36, "the_cell's_moment_μB": 1, "moment_on_the_guest_μB": 0.38, "highest_filled_orbital": {"eV": 4.84, "percent_on_the_guest": 36}, "lowest_empty_orbital": {"eV": 7.22, "percent_on_the_guest": 26}}, "-3": {"nearest_atoms_Å": {"O": [2.47, 2.47, 2.47, 3.06, 3.06, 3.06]}, "guest_off_its_site_Å": 0.64, "largest_move_of_a_host_atom_Å": 0.48, "the_cell's_moment_μB": 0, "highest_filled_orbital": {"eV": 4.9, "percent_on_the_guest": 40}, "lowest_empty_orbital": {"eV": 7.66, "percent_on_the_guest": 1}}}}}, "structure": {"host": {"relaxed_in": "r²SCAN", "relaxed_by": "our DFT code", "cell": {"a": 10.609}, "sites": [["Y", "8a", 0, 0, 0], ["Y", "24d", 0.2826, 0, 0.25], ["O", "48e", 0.0983, 0.1408, 0.6299]], "starting_structure": "a measured one from the Crystallography Open Database"}, "defect_in_r²SCAN": {"supercell_vectors_Å": [[0.0, 0.0, -10.609], [0.0, 10.609, 0.0], [10.609, 0.0, 0.0]], "the_16_nearest_atoms_from_the_guest_by_charge_Å": {"+1": [["O", 1.35, -0.98, 1.46], ["O", -0.98, 1.46, 1.35], ["O", -1.35, 0.98, -1.46], ["O", 1.46, 1.35, -0.98], ["O", 0.98, -1.46, -1.35], ["O", -1.46, -1.35, 0.98], ["Y", 0.01, -2.67, 2.31], ["Y", -2.31, 0.0, 2.67], ["Y", -2.67, 2.31, 0.01], ["Y", 2.67, -2.31, -0.01], ["Y", -0.01, 2.67, -2.31], ["Y", 2.31, 0.01, -2.67], ["Y", 3.01, 0.02, 2.66], ["Y", 0.02, 2.66, 3.0], ["Y", -3.01, -0.03, -2.66], ["Y", 2.66, 3.01, 0.02]], "-1": [["O", 1.2, -1.62, -1.46], ["O", -1.2, 1.63, 1.46], ["O", 1.46, -1.2, 1.63], ["O", 1.63, 1.46, -1.2], ["O", -1.46, 1.2, -1.63], ["O", -1.63, -1.47, 1.2], ["Y", 2.67, -2.33, 0.03], ["Y", 2.34, -0.02, -2.66], ["Y", -2.33, 0.03, 2.67], ["Y", -0.02, -2.66, 2.34], ["Y", -2.67, 2.34, -0.02], ["Y", 0.02, 2.67, -2.34], ["Y", -3.0, 0.02, -2.66], ["Y", 0.02, -2.66, -3.0], ["Y", -2.66, -3.0, 0.02], ["Y", 3.0, -0.02, 2.66]], "-2": [["O", 1.31, -1.51, 1.52], ["O", -1.51, 1.52, 1.31], ["O", 1.52, 1.31, -1.51], ["O", -1.65, 1.08, -1.85], ["O", 1.08, -1.85, -1.66], ["O", -1.85, -1.66, 1.08], ["Y", 2.49, -2.54, -0.15], ["Y", -0.15, 2.49, -2.54], ["Y", -2.54, -0.15, 2.49], ["Y", -2.87, 2.16, -0.24], ["Y", -0.24, -2.87, 2.16], ["Y", 2.16, -0.24, -2.87], ["Y", 2.77, -0.17, 2.42], ["Y", -0.16, 2.42, 2.77], ["Y", 2.42, 2.77, -0.17], ["O", 3.67, 1.2, 0.83]], "-3": [["O", -1.7, 1.38, 1.16], ["O", 1.38, 1.16, -1.71], ["O", 1.16, -1.71, 1.38], ["O", 0.99, -2.1, -1.87], ["O", -1.87, 0.99, -2.1], ["O", -2.1, -1.88, 0.99], ["Y", 2.57, -0.27, 2.22], ["Y", 2.22, 2.57, -0.27], ["Y", -0.27, 2.22, 2.57], ["Y", 2.32, -2.71, -0.32], ["Y", -2.71, -0.32, 2.33], ["Y", -0.32, 2.33, -2.71], ["Y", 1.99, -0.42, -3.03], ["Y", -3.03, 1.99, -0.42], ["Y", -0.42, -3.03, 1.99], ["O", 3.57, 1.05, 0.64]]}}}, "notes": {"on all the methods": ["Charges from +1 to −3 were calculated, in a supercell of 80 atoms whose images lie 10.6 Å apart. There, at one mean-value k-point, away from Γ, VASP relaxed 61 defect structures with PBEsol, and then, with r²SCAN, the best at each charge that the defect held. A relaxation stops, often at its first step in the second functional, once it is predicted to gain under 4 meV more in the first or 8 meV in the second (16 after its first step), and that gain is counted. One that runs out of steps may have up to 50 meV left. The size correction (after Kumagai and Oba) uses a static permittivity of 12.8. Of the structures in PBEsol, 28 began from random distortions on the reported site, at charges of +1, 0, −1, −2 and −3. Where PBEsol left other forms near the best there, the lowest few were relaxed in r²SCAN too. Last, two in PBEsol began from the best structure of a nearby charge. That stage found no clearly lower state that is counted. Each of two sites of Y had its own search through the charges. The numbers here are for the site Y1, on which the defect costs least in r²SCAN, to within 0.05 eV, at a charge of −1.", "The levels on the other site are only for information, and are from r²SCAN's energies in the first supercell, counted from HSE06's valence-band top. On Y2 it costs 0.16 eV more in mid-gap, and has (+1/−1) at 2.65 eV.", "Only the nearest neighbours are listed, so longer bonds may be left out.", "An element's sites are numbered in the order in which the structure lists them.", "Every value leaves out spin–orbit coupling, which in r²SCAN hardly changes the host's gap.", "The host was relaxed with its symmetry kept. On a coarser k-mesh that both codes took, VASP's gap with the supercell's PAW files differs from our DFT code's in HSE06 by −0.007 eV (−0.1%), and in DD-RSH-CAM by −0.018 eV (−0.3%).", "DD-RSH-CAM's share of exact exchange comes from the electronic permittivity in r²SCAN, and wasn't made self-consistent. Fitted to the screening in the random-phase approximation on r²SCAN's bands, its inverse range is 1.37 Å⁻¹.", "The search can still miss a lower structure. In 91 settled defects of a random sample, twelve further random starting structures at each charge that they held lowered the least energy at some Fermi level by over 0.1 eV in 11, in r²SCAN's first supercell. The median of those falls was 0.4 eV (17% of the gap), and the largest 1.9 eV. Counting unstable charges too, 27 of 424 states fell by over 0.1 eV. This record's values include no such further random structures.", "To scale any error here, 0.1 eV is 1.8% of this crystal's gap in HSE06. The tests and other runs of ours that the methods' notes cite mostly used earlier builds of the programs."], "on r²SCAN": ["Aligned by the mean electrostatic potential, HSE06's valence-band top lies 0.74 eV below r²SCAN's, and its conduction-band bottom 0.24 eV above r²SCAN's, whose gap is 4.67 eV with the supercell's settings. Unless it is said below, a deep level stays put while those edges move, so its depth changes by that edge's shift.", "With r²SCAN, VASP also relaxed the states that are stable or nearly so in a larger supercell, of 160 atoms whose images lie 15.0 Å apart, and corrected them likewise. That changed their energies by 0.00 eV at +1, −0.01 eV at 0, −0.02 eV at 0 with the hole trapped, 0.00 eV at −1, −0.09 eV at −2 and −0.16 eV at −3. The results include those changes, while the structures and the relaxation that follows a capture are the first cell's. Any other charge takes the change of the nearest one that was repeated without a trapped carrier. Counting from the valence-band top, the first cell alone gave (+1/−1) at 2.59 eV; (−1/−2) at 5.44 eV.", "The level (+1/−1) takes more than one electron at once (negative U), and there the charge 0 lies 0.16 eV higher.", "At a charge of +1, it has 6 O at 2.21 Å, where Y had 6 O at 2.28 Å. At a charge of −1, it has 6 O at 2.50 Å, where Y had 6 O at 2.28 Å. At a charge of −2, with one unpaired electron and 33% of the atoms' spin on one Pb, it has 6 O at 2.51 to 2.71 Å, where Y had 6 O at 2.28 Å, and lies 0.3 Å off the site. At a charge of −3, it has 6 O at 2.48 to 2.98 Å, where Y had 6 O at 2.28 Å, and lies 0.6 Å off the site.", "At a charge of +1 the defect can capture an electron from the conduction-band bottom, which frees 2.91 eV. The atoms then move, by 1.9 amu^½ Å in mass-weighted distance, and give 1.26 eV to phonons, so the emission peaks at 1.65 eV. Of that relaxation, 0.32 eV is the correction for the cell's size, mostly for the ions' polarisation beyond it. The motion and its forces are only those within the cell. By the forces that set off that motion, the phonons' mean energy is 60 meV, and so the Huang–Rhys factor is 21. That makes the band 0.65 eV wide at half its height in the cold, and 0.71 eV at 300 K. The two states' parabolas cross 0.54 eV up, which is the classical barrier to capture without light. Any error in HSE06's gap passes into these energies. This capture is at the level (+1/0), 2.74 eV above the valence-band top and 2.91 eV below the conduction-band bottom. That isn't among the levels above, since the state at a charge of 0 misses being stable by 0.16 eV where it comes nearest. In that state, with one unpaired electron, it has 6 O at 2.37 Å, where Y had 6 O at 2.28 Å. Stiff modes rule the phonons' mean energy, so the Huang–Rhys factor is a lower bound. The electron is taken from its band's edge, though by this method it first traps itself in this crystal, by perhaps 0.41 eV, which would lower the zero-phonon line by as much. In our tests of an earlier version of this method in GaN, emission peaks were 0.15 to 0.9 eV too low, or 4 to 26% of its gap.", "Spin–orbit coupling is left out, and could move a level in the 6p shell of Pb by half an eV or more, though hardly one in its 6s shell. That near the conduction-band bottom, and at so high a charge, (−1/−2) and (−2/−3) may not lie in the gap at all, given the error of the correction for the cell's size.", "O₂ is taken as no richer than at 1000 K and 1 bar, and all else is at 0 K. With the Fermi level less than 1.63 eV above the valence-band top, or less than 2.11 eV below the conduction-band bottom, its energy is below zero, so it would form until it had pushed the Fermi level back.", "The level (−2/−3) lies inside r²SCAN's own conduction band, and would leave the gap if it moved with that edge to HSE06's. By this method, the last electron at a charge of −2 and −3 is bound hardly more deeply, if at all, than one that traps itself in the perfect crystal, which gains perhaps 0.41 eV with its self-interaction avoided. So it may belong or pass to the host, and those charges may not be stable. The charge −2 is stable by only 0.11 eV, which is within this method's error, so it may not be stable at all. HSE06 often makes so wide a gap too narrow, by a few tenths of an eV or, in the widest, by over 2 eV, so levels may lie further from one edge or both than is given, and one just inside the true gap may be missed. The edges' error also passes into the formation energies of charged states, and of those with a shallow or localised carrier.", "The chemical potentials rest on energies at 0 K in r²SCAN, by our DFT code, of the elements, the host and any competing phases, each relaxed within its symmetry and searched for lower magnetic states in small cells. Those phases were picked from lists of known and predicted crystals by earlier calculations and learned potentials' estimates, so one may have been missed. Unmeasured cells that seem to be only the host with a little of the guest weren't counted."], "on HSE06": ["Our DFT code then relaxed the perfect cell and six of the defect's structures in HSE06, on the same lattice. The perfect cell's atoms hardly moved. The valence-band top and the gap of 5.65 eV are HSE06's by our DFT code for the crystal's own cell, whose atoms were relaxed likewise, but on a k-mesh and with its symmetry kept. That hardly changed the gap.", "At each structure's end our DFT code searched for a lower electronic state, with the net spin free. The atoms were held in that search, so it can miss a state that is lower only once they have moved. For the states that count it found none more than 0.03 eV lower.", "With r²SCAN, VASP also relaxed the states that are stable or nearly so in a larger supercell, of 160 atoms whose images lie 15.0 Å apart, and corrected them likewise. That changed their energies by 0.00 eV at +1, −0.01 eV at 0, 0.00 eV at −1, −0.09 eV at −2 and −0.16 eV at −3. HSE06 wasn't run in that cell, and its energies at those charges are given the same changes. Any other charge takes the change of the nearest one that was repeated without a trapped carrier. Where its own hole is spread and not trapped, that state takes the change of the one without it.", "As the Fermi level rises through the gap, the defect's charge goes from +1 to −1, then −2, then −3. (+1/−1) lies 2.60 eV above the valence-band top and 3.05 eV below the conduction-band bottom. It takes more than one electron at once (negative U), and there the charge 0 lies 0.23 eV higher. (−1/−2) lies 5.39 eV above the valence-band top and 0.27 eV below the conduction-band bottom. (−2/−3) lies 5.54 eV above the valence-band top and 0.11 eV below the conduction-band bottom.", "Counting from the valence-band top, the study from r²SCAN's energies, in the same gap, has (+1/−1) at 2.59 eV; (−1/−2) at 5.36 eV; (−2/−3) at 5.58 eV.", "At a charge of +1, it has 6 O at 2.20 Å, where Y had 6 O at 2.28 Å. At a charge of −1, it has 6 O at 2.50 Å, where Y had 6 O at 2.28 Å. At a charge of −2, with one unpaired electron and 36% of the atoms' spin on one Pb, it has 6 O at 2.50 to 2.72 Å, where Y had 6 O at 2.28 Å, and lies 0.3 Å off the site. At a charge of −3, it has 3 O at 2.47 Å, where Y had 6 O at 2.28 Å (of which 3 O are now 3.03 Å away), and lies 0.6 Å off the site.", "The defect's own relaxation in HSE06 gained 0.01 eV at +1, 0.01 eV at 0, 0.00 eV at −1, 0.01 eV at −2 and 0.02 eV at −3.", "The following capture's numbers are only for information, and aren't settled, since one of its two states isn't counted as stable. At a charge of 0 the defect can capture a hole from the valence-band top, which frees 2.83 eV. The atoms then move, by 1.9 amu^½ Å in mass-weighted distance, and give 1.33 eV to phonons, so the emission peaks at 1.50 eV. Of that relaxation, 0.34 eV is the correction for the cell's size, mostly for the ions' polarisation beyond it. The motion and its forces are only those within the cell. By the forces that set off that motion, the phonons' mean energy is 54 meV, and so the Huang–Rhys factor is 25. That makes the band 0.63 eV wide at half its height in the cold, and 0.72 eV at 300 K. The two states' parabolas cross 0.42 eV up, which is the classical barrier to capture without light. Any error in HSE06's gap passes into these energies. This capture is at the level (+1/0), 2.83 eV above the valence-band top and 2.82 eV below the conduction-band bottom. That isn't among the levels above, since the state at a charge of 0 misses being stable by 0.23 eV where it comes nearest. In that state, with one unpaired electron, it has 6 O at 2.36 Å, where Y had 6 O at 2.28 Å.", "Spin–orbit coupling is left out, and could move a level in the 6p shell of Pb by half an eV or more, though hardly one in its 6s shell. That near the conduction-band bottom, and at so high a charge, (−1/−2) and (−2/−3) may not lie in the gap at all, given the error of the correction for the cell's size.", "The charge −2 is stable by only 0.08 eV, which is within this method's error, so it may not be stable at all. In the study in r²SCAN, the last electron at a charge of −2 and −3 is bound hardly more deeply, if at all, than one that traps itself in the perfect crystal, which gains perhaps 0.41 eV with its self-interaction avoided. So it may belong or pass to the host, and those charges may not be stable. HSE06 often makes so wide a gap too narrow, by a few tenths of an eV or, in the widest, by over 2 eV, so levels may lie further from one edge or both than is given, and one just inside the true gap may be missed."], "on DD-RSH-CAM": ["Our DFT code then relaxed the perfect cell and six of the defect's structures in DD-RSH-CAM, on the same lattice. The perfect cell's atoms moved by up to 0.01 Å, which gained 0.03 eV, and the defect's structures were given the same moves beforehand. The valence-band top and the gap of 7.08 eV are DD-RSH-CAM's by our DFT code for the crystal's own cell, whose atoms were relaxed likewise, but on a k-mesh and with its symmetry kept. That hardly changed the gap. DD-RSH-CAM's share of exact exchange falls from 100% at short range to 27% at long range, which is the inverse of the crystal's electronic permittivity, and is half way between at 0.3 Å.", "At each structure's end our DFT code searched for a lower electronic state, with the net spin free. The atoms were held in that search, so it can miss a state that is lower only once they have moved. For the states that count it found none more than 0.03 eV lower.", "With r²SCAN, VASP also relaxed the states that are stable or nearly so in a larger supercell, of 160 atoms whose images lie 15.0 Å apart, and corrected them likewise. That changed their energies by 0.00 eV at +1, −0.01 eV at 0, 0.00 eV at −1, −0.09 eV at −2 and −0.16 eV at −3. DD-RSH-CAM wasn't run in that cell, and its energies at those charges are given the same changes. Any other charge takes the change of the nearest one that was repeated without a trapped carrier. Where its own hole is spread and not trapped, that state takes the change of the one without it.", "As the Fermi level rises through the gap, the defect's charge goes from +1 to −1, then −2, then −3. (+1/−1) lies 3.70 eV above the valence-band top and 3.38 eV below the conduction-band bottom. It takes more than one electron at once (negative U), and there the charge 0 lies 0.30 eV higher. (−1/−2) lies 6.39 eV above the valence-band top and 0.69 eV below the conduction-band bottom. (−2/−3) lies 6.55 eV above the valence-band top and 0.53 eV below the conduction-band bottom.", "Counting from the valence-band top, the study from r²SCAN's energies, in HSE06's gap of 5.7 eV, has (+1/−1) at 2.59 eV; (−1/−2) at 5.36 eV; (−2/−3) at 5.58 eV. That puts (+1/−1) 3.07 eV, (−1/−2) 0.29 eV and (−2/−3) 0.07 eV below HSE06's conduction-band bottom.", "At a charge of +1, it has 6 O at 2.18 Å, where Y had 6 O at 2.28 Å. At a charge of −1, it has 6 O at 2.51 Å, where Y had 6 O at 2.28 Å. At a charge of −2, with one unpaired electron and 38% of the atoms' spin on one Pb, it has 6 O at 2.50 to 2.74 Å, where Y had 6 O at 2.28 Å, and lies 0.3 Å off the site. At a charge of −3, it has 3 O at 2.47 Å, where Y had 6 O at 2.28 Å (of which 3 O are now 3.06 Å away), and lies 0.6 Å off the site.", "The defect's own relaxation in DD-RSH-CAM gained 0.04 eV at +1, 0.02 eV at 0, 0.01 eV at −1, 0.03 eV at −2 and 0.05 eV at −3.", "The following capture's numbers are only for information, and aren't settled, since one of its two states isn't counted as stable. At a charge of 0 the defect can capture an electron from the conduction-band bottom, which frees 3.68 eV. The atoms then move, by 2.0 amu^½ Å in mass-weighted distance, and give 1.34 eV to phonons, so the emission peaks at 2.34 eV. Of that relaxation, 0.35 eV is the correction for the cell's size, mostly for the ions' polarisation beyond it. The motion and its forces are only those within the cell. By the forces that set off that motion, the phonons' mean energy is 60 meV, and so the Huang–Rhys factor is 22. That makes the band 0.67 eV wide at half its height in the cold, and 0.73 eV at 300 K. The two states' parabolas cross 1.0 eV up, which is the classical barrier to capture without light. Any error in DD-RSH-CAM's gap passes into these energies. This capture is at the level (0/−1), 3.40 eV above the valence-band top and 3.68 eV below the conduction-band bottom. That isn't among the levels above, since the state at a charge of 0 misses being stable by 0.30 eV where it comes nearest. In that state, with one unpaired electron and 92% of the atoms' spin on one Pb and six O, it has 6 O at 2.35 Å, where Y had 6 O at 2.28 Å.", "Spin–orbit coupling is left out, and could move a level in the 6p shell of Pb by half an eV or more, though hardly one in its 6s shell.", "The charge −2 is stable by only 0.08 eV, which is within this method's error, so it may not be stable at all. In the study in r²SCAN, the last electron at a charge of −2 and −3 is bound hardly more deeply, if at all, than one that traps itself in the perfect crystal, which gains perhaps 0.41 eV with its self-interaction avoided. So it may belong or pass to the host, and those charges may not be stable. In our tests on oxides of Zn, Cd or main-group metals, DD-RSH-CAM's gap was usually wider than the measured one, in nine of them by 0.7 eV on average. So this gap may be too wide, and levels may lie nearer one edge or both than is given."]}, "run_times": ["HSE06 single point, with a search for lower states, in our DFT code (80 atoms): 388 s on 8 vCPUs (AMD EPYC).", "HSE06 relaxation, with a search for lower states, in our DFT code (80 atoms): 232 s on 8 vCPUs (AMD EPYC).", "HSE06 band edges of the host in our DFT code (40 atoms): 54 s on 16 vCPUs (AMD EPYC).", "HSE06 relaxation of the host's own cell in our DFT code (40 atoms): 318 s on 8 vCPUs (Intel Xeon).", "HSE06 band edges of the host in our DFT code (40 atoms): 151 s on 8 vCPUs (Intel Xeon).", "HSE06 relaxation, with a search for lower states, in our DFT code, 6 runs (80 atoms): 16 to 29 s each on one H200.", "DD-RSH-CAM single point, with a search for lower states, in our DFT code (80 atoms): 528 s on 8 vCPUs (AMD EPYC).", "DD-RSH-CAM relaxation, with a search for lower states, in our DFT code (80 atoms): 414 s on 8 vCPUs (AMD EPYC).", "DD-RSH-CAM band edges of the host in our DFT code (40 atoms): 93 s on 16 vCPUs (AMD EPYC).", "DD-RSH-CAM relaxation of the host's own cell in our DFT code (40 atoms): 278 s on 8 vCPUs (AMD EPYC).", "DD-RSH-CAM band edges of the host in our DFT code (40 atoms): 675 s on 8 vCPUs (Intel Xeon).", "DD-RSH-CAM relaxation, with a search for lower states, in our DFT code, 6 runs (80 atoms): 27 to 50 s each on one H200.", "HSE06 single point, with a search for lower states, in our DFT code (80 atoms): 11 s on one H200.", "DD-RSH-CAM single point, with a search for lower states, in our DFT code (80 atoms): 13 s on one H200.", "HSE06 single point of a reference in our DFT code, 2 runs (1 to 2 atoms): 18 to 32 s each on 8 vCPUs (AMD EPYC).", "r²SCAN single point, with a search for lower states, in our DFT code, 5 runs (80 atoms): 51 to 106 s each on 8 vCPUs (AMD EPYC, Intel Xeon).", "r²SCAN single point of a reference in our DFT code, 2 runs (1 to 2 atoms): 4 to 11 s each on 8 vCPUs (AMD EPYC, Intel Xeon).", "G₀W₀ of the host in our DFT code (40 atoms): 73 s on 16 vCPUs (Intel Xeon).", "G₀W₀ of a doped supercell in our DFT code, 3 runs (80 atoms): 103 to 250 s each on 16 vCPUs (AMD EPYC)."]}